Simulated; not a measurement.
{"formula": "LaMnSbO6", "space_group": "P312", "property": "shifts of the vibrations at Γ with pressure", "method": {"name": "harmonic modes at Γ, from force constants by displacements in r²SCAN+U, in cells with 2% less and more volume, with the shape and atoms relaxed, in the same magnetic order", "program": "The DFT code, with our own scripts for the modes and their slopes", "known_error": "We haven't tested a magnet's slopes against measurement, but in 14 insulators without moments, half of 62 measured slopes, all under 10 cm⁻¹ per GPa, were met within 0.4."}, "notes": ["A Grüneisen parameter is −d ln ν/d ln V, and a slope is that times the frequency over the bulk modulus, both at zero pressure and 0 K.", "In our tests, two codes' Grüneisen parameters differed by up to 0.15 for lines above 170 cm⁻¹, and mostly by up to 0.4 for those from 90 to 150, and none under 90 was compared. For a line near 90 cm⁻¹ that pressure softens fast, they were −5.9 and −4.4.", "Polar modes are taken at their transverse frequencies.", "The magnetic order lowers the symmetry, and so splits some lines. Their means are given.", "The values leave out spin–orbit coupling.", "The remaining notes are on the crystal's structure and ground state.", "In our tests on oxides, the gap in r²SCAN with a U missed measured ones by 0.5 eV on average, and was about as often too wide as too narrow.", "r²SCAN+U can choose the wrong magnetic order, or give one to a crystal that really has none."], "values": {"highest_mode_slope_cm-1_per_GPa": 4.8, "highest_mode_gruneisen_parameter": 1.01, "least_gruneisen_parameter_of_modes_from_50_cm-1": -1.0, "modes": [{"frequency_cm-1": 121, "symmetry": "E", "allowed_in": "Raman and infrared", "gruneisen_parameter": 2.8, "slope_cm-1_per_GPa": 2.3, "kinetic_energy_and_motion": "La 66%"}, {"frequency_cm-1": 135, "symmetry": "A2", "allowed_in": "infrared", "gruneisen_parameter": -1.0, "slope_cm-1_per_GPa": -0.9, "kinetic_energy_and_motion": "La 49%, O 40%"}, {"frequency_cm-1": 189, "symmetry": "A2", "allowed_in": "infrared", "gruneisen_parameter": 0.42, "slope_cm-1_per_GPa": 0.6, "kinetic_energy_and_motion": "Sb 55%, Mn 26%"}, {"frequency_cm-1": 230, "symmetry": "E", "allowed_in": "Raman and infrared", "gruneisen_parameter": -0.21, "slope_cm-1_per_GPa": -0.3, "kinetic_energy_and_motion": "O 94%"}, {"frequency_cm-1": 284, "symmetry": "A2", "allowed_in": "infrared", "gruneisen_parameter": 1.43, "slope_cm-1_per_GPa": 2.8, "kinetic_energy_and_motion": "O 73%, Mn 19%"}, {"frequency_cm-1": 311, "symmetry": "E", "allowed_in": "Raman and infrared", "gruneisen_parameter": 0.12, "slope_cm-1_per_GPa": 0.3, "kinetic_energy_and_motion": "O 75%, Sb 25%"}, {"frequency_cm-1": 336, "symmetry": "A1", "allowed_in": "Raman", "gruneisen_parameter": 0.21, "slope_cm-1_per_GPa": 0.5, "kinetic_energy_and_motion": "O 100%"}, {"frequency_cm-1": 377, "symmetry": "E", "allowed_in": "Raman and infrared", "gruneisen_parameter": 0.65, "slope_cm-1_per_GPa": 1.7, "kinetic_energy_and_motion": "Mn 44%, O 35%, Sb 20%"}, {"frequency_cm-1": 466, "symmetry": "E", "allowed_in": "Raman and infrared", "gruneisen_parameter": 1.48, "slope_cm-1_per_GPa": 4.7, "kinetic_energy_and_motion": "O 73%, Mn 26%; stretches Mn–O"}, {"frequency_cm-1": 507, "symmetry": "E", "allowed_in": "Raman and infrared", "gruneisen_parameter": 1.34, "slope_cm-1_per_GPa": 4.6, "kinetic_energy_and_motion": "O 97%; stretches Mn–O"}, {"frequency_cm-1": 531, "symmetry": "E", "allowed_in": "Raman and infrared", "gruneisen_parameter": 1.11, "slope_cm-1_per_GPa": 4.0, "kinetic_energy_and_motion": "O 94%; stretches Sb–O"}, {"frequency_cm-1": 545, "symmetry": "A2", "allowed_in": "infrared", "gruneisen_parameter": 1.21, "slope_cm-1_per_GPa": 4.5, "kinetic_energy_and_motion": "O 75%, Mn 24%; stretches Mn–O"}, {"frequency_cm-1": 583, "symmetry": "A2", "allowed_in": "infrared", "gruneisen_parameter": 1.03, "slope_cm-1_per_GPa": 4.1, "kinetic_energy_and_motion": "O 78%; stretches Sb–O"}, {"frequency_cm-1": 626, "symmetry": "A1", "allowed_in": "Raman", "gruneisen_parameter": 1.11, "slope_cm-1_per_GPa": 4.8, "kinetic_energy_and_motion": "O 100%; stretches Mn–O"}, {"frequency_cm-1": 653, "symmetry": "E", "allowed_in": "Raman and infrared", "gruneisen_parameter": 1.09, "slope_cm-1_per_GPa": 4.8, "kinetic_energy_and_motion": "O 95%; stretches Sb–O"}, {"frequency_cm-1": 691, "symmetry": "A1", "allowed_in": "Raman", "gruneisen_parameter": 1.01, "slope_cm-1_per_GPa": 4.8, "kinetic_energy_and_motion": "O 100%; stretches Sb–O"}], "bulk_modulus_GPa": 147, "percent_change_of_axes_for_1_percent_of_volume": {"a": 0.24, "c": 0.52}}, "structure": {"cell": {"a": 5.13, "c": 5.225}, "sites": [["La", "1a", 0, 0, 0], ["Mn", "1d", "1/3", "2/3", 0.5], ["Sb", "1f", "2/3", "1/3", 0.5], ["O", "6l", 0.0107, 0.379, 0.2926]], "relaxed_in": "r²SCAN+U (U = 1.7 eV on Mn)", "starting_structure": "a calculated one, made by putting other elements into a structure from the Materials Project or the Crystallography Open Database and relaxing it with the learned potential PET-OMat"}, "ground_state": {"method": "r²SCAN+U", "program": "dft", "energy_above_hull_meV_per_atom": 0, "magnetic_order": "antiferromagnetic"}, "notes_on_the_results": {"notes": ["A separate calculation of its harmonic spectrum, by frozen waves, found no imaginary mode at its own wavevectors."]}, "run_times": {"this_property": ["r²SCAN+U relaxation in a fixed cell, 7 runs (18 atoms, 192 k-points, spin-polarised): from 34 s (2 steps) to 66 s (4 steps) on 16 vCPUs (AMD EPYC), summing to 5.6 min.", "r²SCAN+U finite-difference Γ-point phonons with their ground state, 3 runs (18 atoms, 45 k-points, spin-polarised): 1.8 to 9.0 min each on 16 vCPUs, summing to 13 min.", "Together these used 4.9 vCPU-hours."]}}